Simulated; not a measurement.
{"formula": "CuC3NH4I", "space_group": "P-1", "property": "point defect", "of": {"defect": "Cu vacancy"}, "method": {"name": "r²SCAN+rVV10 supercell at one k-point, searched from several starting structures in PBEsol, corrected for its size, and set against HSE06's band edges", "program": "VASP 6.6.1, with our DFT code for the band edges and the permittivity, and pydefect 0.10.1 for the correction"}, "notes": ["Charges from +3 to −1 were calculated, in a supercell of 100 atoms whose images lie 10.3 Å apart. There, at one mean-value k-point, away from Γ, VASP relaxed five defect structures with PBEsol, and then, with r²SCAN+rVV10, the best at each charge that the defect held. A relaxation stops, often at its first step in the second functional, once it is predicted to gain under 4 meV more in the first or 8 meV in the second, and that gain is counted. One that runs out of steps may have up to 50 meV left. The size correction (after Kumagai and Oba) uses a static permittivity of 4.2 to 5.9 by axis.", "The remaining notes are on the crystal's structure and ground state.", "Another structure of this formula may hold other molecules, as an isomer does, and then isn't a form of the same compound.", "r²SCAN binds monovalent Cu in halides too weakly against divalent Cu and the metal, by 0.3 to 0.5 eV for each Cu atom in our tests against measurement. So it makes the real CuCl, CuBr and CuI unstable, and halides with less Cu too stable.", "r²SCAN+rVV10 puts Cu's and Ag's filled d levels too high, so such a compound's gap is typically 0.6 to 1.1 eV too narrow, and can close."], "caution": "Some of these results are doubtful; see the notes after them.", "structure": {"cell": {"a": 4.204, "b": 7.983, "c": 8.173, "alpha": 111.43, "beta": 102.87, "gamma": 93.07}, "sites": [["N", "2i", 0.1155, 0.1502, 0.1651], ["H", "2i", 0.1502, -0.0078, 0.7299], ["H", "2i", 0.2705, 0.4176, 0.032], ["H", "2i", 0.3819, 0.6455, 0.8532], ["H", "2i", 0.5077, 0.2731, 0.9037], ["Cu", "2i", 0.2769, 0.3587, 0.404], ["C", "2i", 0.0817, 0.9958, 0.8513], ["C", "2i", 0.1998, 0.1461, 0.0137], ["C", "2i", 0.4131, 0.3055, 0.0239], ["I", "2i", 0.1716, 0.6832, 0.407]], "relaxed_in": "r²SCAN+rVV10", "starting_structure": "a measured one from the Crystallography Open Database"}, "values": {"host_band_gap_eV": 2.03, "stable_charges": [0, -1], "transition_levels": [{"charges": "0/-1", "above_valence_band_eV": 0.3, "below_conduction_band_eV": 1.73, "kind": "probably a shallow acceptor"}], "formation_energy_with_fermi_level_at_valence_band_top_eV": {"0": 1.31, "-1": 1.61}, "formation_energy_with_fermi_level_in_mid_gap_eV": 0.59, "growth_for_these_energies": {"chemical_potentials_from_elements_at_0_K_eV": {"Cu": 0.0}, "in_equilibrium_with": ["the phases into which the crystal would decompose, in its place", "elemental C", "elemental Cu", "N₂ gas at 1000 K and 1 bar", "solid NH₄I from the Materials Project", "solid CH₄ from the Materials Project"]}, "unpaired_electrons": {"0": 1, "-1": 0}}, "ground_state": {"method": "r²SCAN+rVV10", "program": "our DFT code", "energy_above_hull_meV_per_atom": 189, "magnetic_order": "none"}, "notes_on_the_results": {"notes": ["Aligned by the mean electrostatic potential, HSE06's valence-band top lies 0.64 eV below r²SCAN+rVV10's, and its conduction-band bottom 0.26 eV above r²SCAN+rVV10's, whose gap is 1.12 eV with the supercell's settings. These values leave out spin–orbit coupling, which narrows the ground state's gap by 0.06 eV. Unless it is said below, a deep level stays put while those edges move, so its depth changes by that edge's shift.", "At a charge of 0 the hole has a wide orbital made of the band's own states, so that hole's energy is counted from the valence-band top, and moves with it from r²SCAN to HSE06.", "At a charge of 0, with one unpaired electron and 57% of the atoms' spin on six Cu and one I, its nearest N (at first 1.99 Å away) moves about 0.05 Å outwards. At a charge of −1, its nearest N (at first 1.99 Å away) moves about 0.05 Å outwards.", "By these energies the crystal can't form from H₂, I₂ and N₂ at 1000 K and 1 bar (−0.71 eV for H, −1.06 eV for I and −1.03 eV for N), so, of the growths that its competing phases allow, the one that needs the least of those gases is taken, whether or not it is the best. These energies put the crystal 189 meV per atom above its competing phases of other formulas, so it is taken as level with them, which narrows the chemical potentials' range or fixes them.", "The following capture's numbers are only for information, and aren't settled, since a carrier has a wide orbital, which so small a cell confines. At a charge of 0 the defect can capture an electron from the conduction-band bottom, which frees 1.73 eV. The atoms then move, by 2.4 amu^½ Å in mass-weighted distance, and give 0.10 eV to phonons, so the emission peaks at 1.63 eV. Of that relaxation, 0.05 eV is the correction for the cell's size, mostly for the ions' polarisation beyond it. The motion and its forces are only those within the cell. They relax too little within the cell for the phonons' energy to be told from noise, but by a classical estimate the band is 0.17 eV wide at half its height at 300 K. As it came, that energy is 41 meV, for a Huang–Rhys factor of 2.5, which is only for information. The two states' parabolas cross 6.5 eV up, which is the classical barrier to capture without light. Any error in HSE06's gap passes into these energies.", "With the Fermi level less than 0.42 eV below the conduction-band bottom its energy is below zero, so it would form until it had pushed the Fermi level back. No growth is in equilibrium with so unstable a crystal. Its own atoms' chemical potentials are on average 0.19 eV higher than those that are used, and one element's may be many times that, which would shift the formation energies, but not the levels.", "The level (0/−1) is probably shallow, since nearly all of its depth is the correction for the cell's size.", "The remaining notes are on the crystal's structure and ground state.", "Its volume ends 6% smaller than in the measured structure from which it began. The calculation leaves out thermal and zero-point expansion.", "Another structure of this formula, a measured one (COD 7217320) in space group Pcca, lies 5 meV per atom below the crystal."], "on_the_method": {"known_error": "This sort of defect wasn't checked systematically, but donors' levels deeper than 0.1 eV were 0.4 eV from measured ones on average, and anion vacancies' 0.6 eV; formation energies were 0.5 eV off for Schottky and Frenkel pairs, nearly all in halides, and a like calculation of neutral oxygen vacancies was 0.8 eV off."}}, "run_times": {"this_property": ["Our DFT code, r²SCAN single point (20 atoms, 48 k-points): 27 s on 4 vCPUs (Intel Xeon).", "Our DFT code, r²SCAN single point (20 atoms, 168 k-points): 22 s on 16 vCPUs (Intel Xeon).", "Our DFT code, r²SCAN single point with band energies, 4 runs (20 atoms): from 8 s (48 k-points, bands at 30 k-points) to 12 s (48 k-points, bands at 170 k-points) on 16 vCPUs (Intel Xeon), summing to 41 s.", "Our DFT code, HSE06 single point with band energies (20 atoms, 72 k-points, bands at 6 k-points): 5.3 min on 16 vCPUs (Intel Xeon).", "Our DFT code, r²SCAN DFPT Γ-point phonons, permittivity and Born charges with their ground state (20 atoms, 112 k-points, further k-points of its own for the field's response): 2.0 min on 16 vCPUs (Intel Xeon).", "pydefect, finite-size charge corrections, 6 runs: 2 to 3 s each on 4 vCPUs (AMD EPYC), summing to 14 s.", "Its runs, timed or not, include those on the perfect crystal, and any on an element, but not those behind its hull of competing phases."]}}